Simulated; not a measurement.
{"formula": "EuHg2", "space_group": "P6/mmm", "property": "altermagnetism and spin splitting", "method": {"name": "r²SCAN", "program": "dft", "known_error": "Its classing of a given order agreed with a second analysis for all 137 antiferromagnets in our tests, so it is as sure as the calculated order and structure."}, "notes": ["These values belong to the calculated collinear order, which may well not be the real one, and another order would have others.", "The values leave out spin–orbit coupling.", "The remaining notes are on the crystal's structure and ground state.", "r²SCAN puts Eu's filled 4f levels too high, which narrows the gap of a compound of divalent Eu or closes it, and its volume can be 5% too small.", "r²SCAN can choose the wrong magnetic order in a metal."], "caution": "The crystal's structure or ground state is in some doubt; see the notes after the results.", "values": {"is_altermagnet": false, "largest_spin_moment_within_a_sphere_μB": 6.91}, "structure": {"cell": {"a": 4.997, "c": 3.7}, "sites": [["Eu", "1a", 0, 0, 0], ["Hg", "2d", "1/3", "2/3", 0.5]], "relaxed_in": "r²SCAN", "starting_structure": "a measured one from the Crystallography Open Database"}, "ground_state": {"method": "r²SCAN", "program": "dft", "energy_above_hull_meV_per_atom": 0, "magnetic_order": "antiferromagnetic"}, "notes_on_the_results": {"notes": ["In the calculated order, spins are opposed in all of the Eu–Eu pairs at 3.70 Å and in 2/3 at 5.00 Å. The real crystal's pattern can be another.", "It isn't an altermagnet, since a translation takes one spin's atoms to the other's, which makes the two spins' bands the same at every k-point. None of the orders that were searched is one.", "The remaining notes are on the crystal's structure and ground state.", "A non-collinear magnetic order, of which none was calculated, is likely to be lower.", "Spin–orbit coupling takes the ground state's density of states at the Fermi level from 0.71 to 1.00 per eV per atom. So large a change may come from a sharp peak, and is then unreliable."]}}